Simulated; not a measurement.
{"material": "Fd-3m LaPt₂(111) on P-3m1 Ta₂C(0001)", "family": "joints between two conductors", "design": {"substrate": "Ta2C", "film": "LaPt2", "fit": 1}, "method": "One abrupt interface between two stoichiometric slabs in vacuum, at 0 K, with the film strained to the substrate. Indices are on the axes of each space group's standard setting. Each crystal was relaxed beforehand in r²SCAN+rVV10 in VASP. The learned potential PET-MAD ranked its faces and endings, and with D3 chose the arrangement, and but for magnetic metals and some other magnets set the film's thinning and inner displacements and each slab's far face, which DFT holds as they are. r²SCAN+rVV10 in our DFT code (PAW, 480 eV, dipole correction) relaxed up to 6 Å on each side of the interface, and the same atoms of each slab alone, for up to three pairs of endings. The values are those of the pair with the highest work of separation less the cost of its two cuts, which is the potential's less what the bare slabs gain in DFT.", "check_against_measurements": {"summary": "The works were compared with published values for 30 pairs. The 6 pairs of solid elements, whose values rest on estimated surface energies, were 0.27 J/m² off (root mean square), but the 24 of a metal on a carbide, nitride or boride, mostly measured as liquid drops and then raised by 28% (the median by which the solid metals' calculated surface energies exceed their liquids' measured surface tensions), were 1.3 J/m² too high on average, and their differences hardly beat predicting none (1.15 against 1.26 J/m²). The work functions of 41 faces, nearly all of elements, were 0.31 eV off, and 0.11 eV too low on average. Works between other compounds, and the distance, are unchecked. About a fifth of the library was added after this comparison: most of its magnets, ordered alloys and semimetals, every crystal of over 24 atoms, and those with Pr, Nd or a noble gas.", "properties": {"work of separation": {"bar": "missed, with an error in a change of 1.18 J/m², against a bar of 0.45 and 1.44 for predicting no change", "least_change_taken_as_resolved": "1.45 J/m²"}, "contact potential": {"bar": "missed, with an error in a change of 0.41 eV, against a bar of 0.30 and 0.82 for predicting no change", "least_change_taken_as_resolved": "0.45 eV"}}}, "warnings": ["Nothing tests how far the two crystals would react in time, or whether this interface could be grown. Other faces, endings or oxygen contents can give very different values."], "substrate": {"formula": "Ta2C", "space_group": "P-3m1", "lattice_lengths_A": [3.103, 3.103, 4.935], "face": "(0001)", "cells_in_the_ending": 1, "outer_planes_before_relaxing": "Ta, C at 1.3 Å, Ta at 2.5 Å", "on_the_relaxed_bare_face": "each element's outermost atom lies at a depth of 0.0 Å for Ta and 1.2 Å for C", "bare_work_function_eV": 5.05}, "film": {"formula": "LaPt2", "space_group": "Fd-3m", "lattice_lengths_A": [7.801, 7.801, 7.801], "face": "(111)", "cells_in_the_ending": 1, "outer_planes_before_relaxing": "Pt, La at 0.6 Å, Pt₃ at 2.3 Å", "on_the_relaxed_bare_face": "each element's outermost atom lies at a depth of 0.0 Å for Pt and 0.3 Å for La", "note": "The lattice lengths are the unstrained crystal's, and the bare levels the strained film's.", "bare_work_function_eV": 3.98}, "fit": "1 cell of LaPt₂(111) on 3 of Ta₂C(0001), with [1-10] along [1-100], in 25.0 Å² and 45 atoms; the film is strained by −2.6% and −2.6% in the plane and +2.6% along its normal", "values": {"work_of_separation_J_per_m2": 3.73, "shortest_distance_across_A": 2.76, "contact_potential_eV": -1.07}, "standard_errors": {}, "definitions": {"work_of_separation_J_per_m2": "The energy to part the interface into two relaxed slabs, with the film still strained.", "shortest_distance_across_A": "The shortest distance between an atom of the substrate and one of the film.", "contact_potential_eV": "The film's work function less the substrate's, on the bare faces that join."}, "search": ["the learned potential PET-MAD, with D3's dispersion, relaxed 30 placings of 3 pairs of endings, and has a work of separation of 3.83 J/m² for this one", "Ta₂C ends, before relaxing and in one cell of its face, in Ta, C at 1.3 Å, Ta at 2.5 Å", "LaPt₂ ends, before relaxing and in one cell of its face, in Pt, La at 0.6 Å, Pt₃ at 2.3 Å"], "other_endings": ["in the same DFT with LaPt₂ ending in La, Pt at 0.6 Å, La at 1.1 Å, Pt₃ at 2.8 Å, which ranks 0.85 J/m² behind: contact potential −1.79 eV and work of separation 3.13 J/m², with a bare work function of 3.26 eV for LaPt₂ and Pt–Ta nearest across (its joined cell's furthest atom, of Pt, moved 0.56 Å)"], "bonding": "shortest distance across 2.76 Å (Pt–Ta, the film's atom first); contacts within 1.17 times their covalent radii and 0.7 Å of both atoms' shortest: Pt–Ta 12.0 per nm² at 2.76–2.77 Å, La–Ta 12.0 per nm² at 3.35 Å", "structure": {"cell_A": [[0.0, 5.374, 0.0], [-4.654, -2.687, 0.0], [0.0, 0.0, 40.96]], "symbols": "Ta C Ta Ta C Ta Ta C Ta Ta C Ta Ta C Ta Ta C Ta Ta C Ta Ta C Ta Ta C Ta La Pt Pt Pt La Pt La Pt Pt Pt La Pt La Pt Pt Pt La Pt", "substrate_atoms": 27, "positions_from_the_learned_potential_A": [[-1.55, 0.9, 6.67], [-3.1, 0.0, 7.94], [-3.1, 1.8, 9.18], [-1.55, 0.9, 11.6], [-3.1, -0.0, 12.85], [-3.1, 1.79, 14.1], [-1.55, 0.89, 16.5], [-3.09, -0.0, 17.78], [-3.08, 1.77, 19.01], [-3.1, -1.79, 6.67], [-4.65, -2.68, 7.94], [-4.65, -0.89, 9.18], [-3.1, -1.79, 11.6], [0.0, 0.0, 12.85], [0.0, 1.79, 14.1], [-3.1, 3.58, 16.53], [-0.0, 0.01, 17.77], [-0.02, 1.79, 19.02], [-4.65, 0.9, 6.67], [-1.55, 2.69, 7.94], [-1.55, -0.89, 9.18], [0.0, 3.58, 11.6], [-1.55, 2.69, 12.85], [-1.55, 4.48, 14.1], [-4.65, 0.89, 16.54], [-1.55, 2.67, 17.77], [-1.53, -0.87, 19.02], [-0.01, 3.56, 34.29], [-2.32, 2.2, 32.73], [-0.01, 0.87, 32.74], [-2.32, -0.47, 32.74], [-0.01, 3.55, 30.97], [-3.11, 3.55, 30.4], [-1.56, 0.87, 29.81], [-3.88, -0.48, 28.11], [-1.56, 3.55, 28.11], [-3.88, 2.21, 28.11], [-1.56, 0.87, 26.38], [-0.01, 3.56, 25.83], [-3.12, 3.56, 25.18], [-0.75, 4.91, 23.52], [-3.12, 0.83, 23.53], [-0.82, 2.23, 23.53], [-3.12, 3.54, 21.82], [-1.57, 0.87, 21.14]], "relaxed_positions_A": [[-1.55, 0.9, 6.67], [-3.1, 0.0, 7.94], [-3.1, 1.8, 9.18], [-1.55, 0.9, 11.6], [-3.1, 0.0, 12.85], [-3.1, 1.79, 14.1], [-1.56, 0.89, 16.56], [-3.1, -0.01, 17.79], [-3.09, 1.76, 19.03], [-3.1, -1.79, 6.67], [-4.65, -2.68, 7.94], [-4.65, -0.89, 9.18], [-3.1, -1.79, 11.6], [0.0, 0.0, 12.85], [0.0, 1.79, 14.1], [-3.11, 3.58, 16.55], [0.0, 0.0, 17.79], [-0.03, 1.79, 19.03], [-4.65, 0.9, 6.67], [-1.55, 2.69, 7.94], [-1.55, -0.89, 9.18], [0.0, 3.58, 11.6], [-1.55, 2.69, 12.85], [-1.55, 4.48, 14.1], [-4.66, 0.89, 16.53], [-1.56, 2.68, 17.79], [-1.53, -0.89, 19.03], [-0.01, 3.58, 34.28], [-2.32, 2.22, 32.72], [-0.01, 0.88, 32.73], [-2.32, -0.46, 32.73], [-0.01, 3.57, 30.96], [-3.11, 3.57, 30.39], [-1.56, 0.89, 29.8], [-3.88, -0.46, 28.1], [-1.56, 3.57, 28.1], [-3.88, 2.23, 28.1], [-1.56, 0.88, 26.38], [-0.01, 3.57, 25.82], [-3.11, 3.56, 25.19], [-0.76, 4.92, 23.53], [-3.11, 0.86, 23.53], [-0.8, 2.23, 23.54], [-3.11, 3.57, 21.85], [-1.55, 0.89, 21.14]], "largest_force_eV_per_A": 0.03}, "run_times": ["structure search with the learned potential PET-MAD and D3 (45 atoms): 97 s on 16 vCPUs (AMD EPYC).", "r²SCAN+rVV10 relaxation of a slab in our DFT code, 2 runs (18 to 45 atoms): 81 to 302 s each on 16 vCPUs (AMD EPYC).", "r²SCAN+rVV10 single point of a slab in our DFT code, 2 runs (18 to 45 atoms): 126 to 374 s each on 16 vCPUs (AMD EPYC, Intel Xeon).", "r²SCAN+rVV10 relaxation of a slab in our DFT code, 3 runs (18 to 45 atoms): 46 to 121 s each on 16 vCPUs (AMD EPYC, Intel Xeon).", "r²SCAN+rVV10 single point of a slab in our DFT code, 3 runs (18 to 45 atoms): 35 to 107 s each on 16 vCPUs (AMD EPYC)."]}